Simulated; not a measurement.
{"formula": "NiV2O6", "space_group": "P-1", "property": "vacancy", "of": {"defect": "V vacancy", "site": ["V", "2i", 0.4546, 0.7146, 0.4688], "charge": 0}, "method": {"name": "r²SCAN+U (U = 2.4 eV on Ni and 1 eV on V) supercell, relaxed in a fixed cell", "program": "dft"}, "notes": ["It is in a ferromagnetic supercell of 108 atoms that repeats every 10.1 Å.", "With a U, the energy of elemental V has a shift that is fitted to measured formation enthalpies.", "In the compound the chemical potential of V is at most its element's, and wherever it is lower, the vacancy costs less by as much.", "Only the neutral defect was calculated, though in a crystal with a gap a charged one may cost less.", "An element's sites are numbered in the order in which the structure lists them.", "The remaining notes are on the crystal's structure and ground state.", "In our tests on oxides of divalent Mn or Ni, the gap in r²SCAN with a U was mostly too narrow, by up to 1.8 eV.", "r²SCAN+U can choose the wrong magnetic order, or give one to a crystal that really has none."], "caution": "The crystal's structure or ground state is in some doubt; see the notes after the results.", "structure": {"cell": {"a": 4.793, "b": 7.143, "c": 8.793, "alpha": 102.14, "beta": 90.19, "gamma": 94.39}, "sites": [["Ni", "1a", 0, 0, 0], ["Ni", "2i", 0.0081, 0.0132, 0.6671], ["V", "2i", 0.1176, 0.5829, 0.7632], ["V", "2i", 0.4529, 0.7152, 0.107], ["V", "2i", 0.4546, 0.7146, 0.4688], ["O", "2i", 0.111, 0.8236, 0.8013], ["O", "2i", 0.1701, 0.8476, 0.1402], ["O", "2i", 0.1692, 0.8458, 0.4807], ["O", "2i", 0.2077, 0.5251, 0.2541], ["O", "2i", 0.2949, 0.5238, 0.5852], ["O", "2i", 0.2948, 0.526, 0.9225], ["O", "2i", 0.3442, 0.1662, 0.3913], ["O", "2i", 0.3457, 0.1649, 0.9913], ["O", "2i", 0.3654, 0.2114, 0.7001]], "relaxed_in": "r²SCAN+U (U = 2.4 eV on Ni and 1 eV on V)", "starting_structure": "a measured one from the Crystallography Open Database"}, "values": {"formation_energy_with_its_atom_put_in_its_element_eV": 10.16, "element_as": "V's fitted energy", "change_of_net_moment_muB": -3.0}, "ground_state": {"method": "r²SCAN+U", "program": "dft", "energy_above_hull_meV_per_atom": 0, "magnetic_order": "ferromagnetic", "kind_of_order_is_decided_in_this_method": false}, "notes_on_the_results": {"notes": ["Of the sites that DFT relaxed, the cheapest is V3.", "Relaxing moves the nearest atoms: 3 O by between 0.85 Å inwards and 0.33 Å outwards. That counts only the distance from the site, and the whole move is up to 1.40 Å. The distances that shorten by 0.4 Å or more, to under 3.6 Å, are 1 O–O from 2.60 to 1.22 Å, 1 Ni–O from 3.45 to 2.82 Å, 1 O–V from 4.40 to 3.44 Å, 1 Ni–O from 4.34 to 3.11 Å, 1 O–O from 3.74 to 2.91 Å, 1 O–O from 3.94 to 3.00 Å and 1 more, which may include new bonds.", "The crystal's gap in r²SCAN+U is 2.22 eV, and the vacancy leaves 1.0 empty states in it, about 0.6 eV above the valence band, and 2.0 empty states in it, about 1.6 eV above the valence band.", "If V's charge in the crystal is +5, as was assumed, its vacancy leaves five holes. A U can hold them on single atoms, so relaxations were started with them on chosen atoms, and with none chosen. In the lowest, they go partly to 1 Ni at 5.5 Å from the empty site. The moment within that atom's sphere is 1.2 μB, against 1.6 in the crystal. Of the four starts, one ended in that state. The start on 2 Ni at 3.4 Å, 2 Ni at 3.5 Å and 1 Ni at 5.4 Å ended with them partly on 1 Ni at 5.5 Å, 0.40 eV higher, and with a net moment of 23.0 μB in the cell against the lowest's 21.0. The start on 1 Ni at 3.4 Å, 2 Ni at 3.5 Å, 1 Ni at 5.4 Å and 1 Ni at 5.5 Å ended with them partly on 1 Ni at 5.5 Å, 0.24 eV higher, and with a net moment of 25.0 μB in the cell against the lowest's 21.0. The start on 1 Ni at 3.4 Å, 1 Ni at 3.5 Å, 1 Ni at 5.3 Å, 1 Ni at 5.4 Å and 1 Ni at 5.5 Å ended with them partly on 1 Ni at 5.5 Å, 0.24 eV higher, and with a net moment of 25.0 μB in the cell against the lowest's 21.0. No start put a lone hole on a single anion. Other placements may be lower.", "A learned potential (PET-OMat) gave DFT its first guesses. It also pushed the atoms around this vacancy to look for other minima, and found two low ones. None of those led DFT to a clearly lower form. Three further starting structures for DFT, on one of the sites, had a new bond or two between the vacancy's anions. Those gave no clearly lower form. Also relaxed: V3 from a pushed guess, 0.07 eV higher (its largest move is O's 1.57 Å and its shortest new contact is O–O at 1.31 Å); V2 from a pushed guess, 0.09 eV higher (its largest move is O's 1.53 Å and its shortest new contact is O–O at 1.31 Å); V3 from another pushed guess, 0.24 eV higher (its largest move is O's 1.11 Å and its shortest new contact is O–O at 1.21 Å); V2 from its first guess, 0.31 eV higher; V1 from a pushed guess, 0.48 eV higher; V2 from another pushed guess, 0.48 eV higher; V1 from its first guess, 0.51 eV higher; V3 from a starting structure with bonded anions, 2.48 eV higher.", "The remaining notes are on the crystal's structure and ground state.", "The magnetic order is undecided, since the lowest states are too close to rank with confidence.", "The gap depends on the order: in r²SCAN+U and on the same k-points, another state, with opposed spins and no net moment, has a gap that is 0.09 eV wider."]}, "run_times": {"this_property": ["The learned potential PET-OMat, relaxations of a supercell with a vacancy (107 atoms, 3 defect positions): 5.2 min on 16 vCPUs (Intel Xeon).", "r²SCAN+U relaxation in a fixed cell, 39 runs (8 k-points, spin-polarised): from 3.2 min (107 atoms, 8 steps) to 17 min (107 atoms, 17 steps) on 16 vCPUs (AMD EPYC), summing to 4.6 h.", "r²SCAN+U single point, 2 runs (27 atoms, spin-polarised): 38 s (32 k-points) and 2.5 min (72 k-points) on 4 vCPUs (Intel Xeon 6975P-C).", "r²SCAN+U single point, 3 runs (107 atoms, 18 k-points, spin-polarised): 3.5 to 3.9 min each on 16 vCPUs (AMD EPYC), summing to 11 min.", "Together these used 78 vCPU-hours.", "Its runs, timed or not, include those on the perfect crystal, but not any shared ones behind its element's energy."]}}